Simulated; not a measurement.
{"formula": "Sc6Co16Si7", "space_group": "Fm-3m", "property": "magnetic ground state among collinear orders", "method": {"name": "r²SCAN", "program": "dft", "known_error": "On metals of V to Ni other than oxides and halides in our tests, it told rightly whether a magnet has a net moment or is an antiferromagnet in 82 of 96, made strong magnets' net moments 14% too large on average, and gave moments to 13 of 22 that have no magnetic order. Its competing phases and elements may have used one too. Put on one zero, their energies agreed within 0.13 meV per atom in nine of ten, but about one magnetic run in fifty ended in another state."}, "notes": ["The moments are spins alone, and a site's is that within a sphere whose radius is about 0.4 of its atom's shortest bond.", "A label such as Co1 counts that element's sites, in the structure's order.", "r²SCAN can give a metal moments that are too large, or that the real one lacks, and can choose the wrong order."], "caution": "Some of these results are doubtful; see the notes after them.", "structure": {"cell": {"a": 11.363}, "sites": [["Sc", "24e", 0.2838, 0, 0], ["Co", "32f", 0.1205, 0.1205, 0.1205], ["Co", "32f", 0.3266, 0.3266, 0.3266], ["Si", "4a", 0, 0, 0], ["Si", "24d", 0, 0.25, 0.25]], "relaxed_in": "r²SCAN", "starting_structure": "a calculated one from the Materials Project"}, "values": {"magnetic_order": "antiferromagnetic", "kind_of_order_is_decided_in_this_method": true, "net_moment_μB_per_formula_unit": 0.0, "site_moments_μB": {"Co1": [0.73, -0.73], "Co2": [1.23, -1.23]}, "list_of_orders": [{"order": "the ground state's order (spins opposed in none of the Co2–Co2 pairs at 2.44 Å, none of the Co1–Co2 pairs at 2.48 Å and all of the Co1–Co1 pairs at 2.73 Å)", "energy_meV_per_magnetic_atom": -13.9}, {"order": "spins opposed in none of the Co2–Co2 pairs at 2.44 Å, none of the Co1–Co2 pairs at 2.48 Å and 2/3 of the Co1–Co1 pairs at 2.73 Å", "energy_meV_per_magnetic_atom": -9.8}, {"order": "spins opposed in none of the Co2–Co2 pairs at 2.44 Å, none of the Co1–Co2 pairs at 2.48 Å and half of the Co1–Co1 pairs at 2.73 Å", "energy_meV_per_magnetic_atom": -7.2}, {"order": "parallel spins (0.6 μB on Co)", "energy_meV_per_magnetic_atom": 0}, {"order": "spins opposed in all of the Co2–Co2 pairs at 2.44 Å, all of the Co1–Co2 pairs at 2.48 Å and all of the Co1–Co1 pairs at 2.73 Å (0.7 μB on only half of the Co)", "energy_meV_per_magnetic_atom": 31}]}, "ground_state": {"method": "r²SCAN", "program": "dft", "energy_above_hull_meV_per_atom": 0}, "notes_on_the_results": {"notes": ["By their coarse meshes of k-points, the list's energies can be several meV off.", "Spins are parallel out to 2.49 Å, and opposed in all of the Co1–Co1 pairs at 2.74 Å and in none at 3.87 Å.", "This is the lowest state found from 65 collinear starts. The list's distances and energies, per Co, are from rougher runs with fewer k-points, on the structure relaxed from parallel spins. With the two compared states relaxed and with the full k-points, this state lies 16.9 meV per Co below parallel spins. The list leaves out further states, from −0.3 up."]}}